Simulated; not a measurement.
{"formula": "Hf4Ir5Zn", "space_group": "P4/mmm", "property": "Mössbauer parameters", "of": {"nucleus": "193Ir"}, "method": {"name": "r²SCAN", "program": "dft", "known_error": "These runs use's own PAW data, which differ from the ground state's."}, "notes": ["Spin–orbit coupling is left out, which can move the gradients at and beside Hf and Ir. In our tests it moved some heavy elements' by next to nothing, and Bi's in Bi₂Se₃ by over half."], "structure": {"cell": {"a": 3.325, "c": 15.111}, "sites": [["Hf", "2g", 0, 0, 0.1039], ["Hf", "2g", 0, 0, 0.3137], ["Ir", "1c", 0.5, 0.5, 0], ["Ir", "2h", 0.5, 0.5, 0.2046], ["Ir", "2h", 0.5, 0.5, 0.4073], ["Zn", "1b", 0, 0, 0.5]], "relaxed_in": "r²SCAN", "starting_structure": "a calculated one from the Alexandria database"}, "values": {"sites": {"Ir1": {"isomer_shift_mm_per_s": 1.33, "quadrupole_splitting_mm_per_s": -1.22, "Vzz_1e21_V_per_m2": -7.93, "asymmetry": 0, "Vzz_axis": "along c (towards a neighbouring Ir)"}, "Ir2": {"isomer_shift_mm_per_s": 1.26, "quadrupole_splitting_mm_per_s": -1.48, "Vzz_1e21_V_per_m2": -9.59, "asymmetry": 0, "Vzz_axis": "along c (towards a neighbouring Ir)"}, "Ir3": {"isomer_shift_mm_per_s": 0.49, "quadrupole_splitting_mm_per_s": -2.87, "Vzz_1e21_V_per_m2": -18.6, "asymmetry": 0, "Vzz_axis": "along c (towards a neighbouring Ir)"}}, "mean_isomer_shift_mm_per_s": 0.97}, "ground_state": {"method": "r²SCAN", "program": "dft", "energy_above_hull_meV_per_atom": 66, "magnetic_order": "none"}, "notes_on_the_results": {"notes": ["The parameters are for atoms at rest. Velocities are for the γ ray of 73 keV. The splitting has the sign of eQVzz, for the ground level's tabulated quadrupole moment Q of +751 mb (Stone, IAEA, INDC(NDS)-0833, 2021). A site's number counts its element's sites in the structure's order.", "By Löwdin's projections in the DFT code, Ir1's d orbitals hold 8.01 electrons, and dxy + dx²−y² − (dxz + dyz)/2 − dz² is +0.10, with z along the axis of Vzz; Ir2's d orbitals hold 8.01 electrons, and dxy + dx²−y² − (dxz + dyz)/2 − dz² is +0.10, with z along the axis of Vzz; Ir3's d orbitals hold 8.17 electrons, and dxy + dx²−y² − (dxz + dyz)/2 − dz² is +0.08, with z along the axis of Vzz. These counts move charge from anions to cations, so they compare only between sites with like neighbours, and to about 0.03 electron. A positive imbalance makes Vzz more positive, but uneven p orbitals, which aren't counted, often outweigh it.", "The isomer shift is against Ir metal, from the density at the nucleus by a straight line that is fitted to the measured shifts of 7 sites. So few sites make the known error itself unsure, and five of them are complex ions, which we calculated in salts of our own choice."]}, "run_times": {"this_property": ["r²SCAN single point with electric field gradients (10 atoms, 2,400 k-points): 81 s on 4 vCPUs (Intel Xeon).", "r²SCAN single point with electric field gradients on a coarser k-mesh as a check (10 atoms, 1,176 k-points): 93 s on 4 vCPUs (Intel Xeon).", "r²SCAN single point (10 atoms, 512 k-points): 27 s on 4 vCPUs (AMD EPYC).", "Together these used 13 vCPU-minutes."]}}